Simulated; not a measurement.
{"formula": "CsRb4I5", "space_group": "Immm", "property": "orbital make-up of the electronic states", "method": {"name": "r²SCAN+rVV10, with Löwdin's projections of the states", "program": "our DFT code", "known_error": "In our tests on 61 crystals, our DFT code and VASP agreed within 0.05 eV on a centre and 1 point on a share nine times in ten, but another choice of orbitals often changes a share by 10 to 60% of itself, and typically moves a centre by 0.1 eV, or by 0.3 for an early metal's d and 0.7 for a metal's p."}, "notes": ["Our DFT code projects the states on free atoms' orbitals, made orthogonal by Löwdin's method, and our own script averages over energy, so counts and shares are approximate.", "A shell's centre is the mean energy of the middle 80% of its filled states, over all its element's atoms, and its marks are the means around their 10% and 90% points. Its count includes its share of the bonds, so a formally empty shell has one too.", "Energies are from the valence-band top, and states are counted down to −17 eV. A shell may have gaps between its marks, so its centre is a mean and needn't be a level. Weight in a distant band can pull a mark far out, and the centre too.", "The shares of the highest filled and the lowest empty state are means over any states that are degenerate with them. Those within 0.3 eV can differ, since a flatter band nearby can outweigh that state.", "The empty d shell of Cs isn't projected on, so the other atoms' shares take in part of that weight.", "These states are calculated without spin–orbit coupling, which would split Cs 5p, I 5p and Rb 4p.", "The remaining notes are on the crystal's structure and ground state.", "The gap of a halide in r²SCAN+rVV10 is typically 25 to 35% too narrow, by our tests.", "With spin–orbit coupling a gap in r²SCAN+rVV10 is usually too narrow, so it needn't be nearer the real one than the gap without."], "caution": "Some of these results are doubtful; see the notes after them.", "values": {"filled_shells": {"Cs 5p": {"electrons_per_atom": 6.0, "centre_eV": -6.77, "lower_mark_eV": -6.8, "upper_mark_eV": -6.7}, "Rb 4p": {"electrons_per_atom": 6.0, "centre_eV": -9.41, "lower_mark_eV": -9.6, "upper_mark_eV": -9.3}, "I 5p": {"electrons_per_atom": 5.8, "centre_eV": -0.43, "lower_mark_eV": -0.8, "upper_mark_eV": -0.2}}, "shares_within_0.3_eV_of_the_valence_band_top_percent": {"I 5p": 98, "the rest": 2}, "shares_within_0.3_eV_of_the_conduction_band_bottom_percent": {"I 5p": 2, "the rest": 98}, "shares_of_the_highest_filled_state_percent": {"I 5p": 99, "the rest": 1}, "shares_of_the_lowest_empty_state_percent": {"the rest": 100}}, "structure": {"cell": {"a": 5.207, "b": 7.393, "c": 26.12}, "sites": [["Cs", "2a", 0, 0, 0], ["Rb", "4i", 0, 0, 0.2031], ["Rb", "4i", 0, 0, 0.3995], ["I", "2d", 0.5, 0, 0.5], ["I", "4j", 0.5, 0, 0.106], ["I", "4j", 0.5, 0, 0.3014]], "relaxed_in": "r²SCAN+rVV10", "starting_structure": "a calculated one from the Alexandria database"}, "ground_state": {"method": "r²SCAN+rVV10", "program": "our DFT code", "energy_above_hull_meV_per_atom": 11, "magnetic_order": "none"}, "notes_on_the_results": {"notes": ["The highest energy at which Cs 5p holds most of the states is −6.67 eV, and the next band begins 5.55 eV above that. The highest energy at which Rb 4p holds most of the states is −9.17 eV, and the next band begins 2.25 eV above that.", "The rest of the states lies in shells that aren't named, such as most elements' outer s, or in no orbital, as between the atoms. At the conduction-band bottom it is so large that the named shells are a poor description. Most metals' empty p shells aren't projected on, so their neighbours' counts and shares take in part of that weight."]}, "run_times": {"this_property": ["Our DFT code, r²SCAN+rVV10 single point with density of states (10 atoms, 5×5×5 k-mesh, 11×11×11 k-mesh for the density of states): 87 s on 16 vCPUs (Intel Xeon)."]}}